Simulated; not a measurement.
{"formula": "Y5Rh2Au2", "space_group": "Cmce", "property": "orbital make-up of the electronic states", "method": {"name": "r²SCAN, with Löwdin's projections of the states", "program": "our DFT code", "known_error": "In our tests on 61 crystals, our DFT code and VASP agreed within 0.05 eV on a centre and 1 point on a share nine times in ten, but another choice of orbitals often changes a share by 10 to 60% of itself, and typically moves a centre by 0.1 eV, or by 0.3 for an early metal's d and 0.7 for a metal's p."}, "notes": ["Our DFT code projects the states on free atoms' orbitals, made orthogonal by Löwdin's method, and our own script averages over energy, so counts and shares are approximate.", "A shell's centre is the mean energy of the middle 80% of its filled states, over all its element's atoms, and its marks are the means around their 10% and 90% points. Its count includes its share of the bonds, so a formally empty shell has one too.", "Energies are from the Fermi level, and states are counted down to −12 eV, or −17 for Y 4d. A shell may have gaps between its marks, so its centre is a mean and needn't be a level. Weight in a distant band can pull a mark far out, and the centre too.", "Densities of states are of both spins, and are converged to about 5%, except beside narrow peaks and in dips. Those at the Fermi level are averaged over about 0.1 eV, so beside a steep edge they take in its tail.", "The rest of the states lies in shells that aren't named, such as most elements' outer s, or in no orbital, as between the atoms. Most metals' empty p shells aren't projected on, so their neighbours' counts and shares take in part of that weight.", "The d shell of Y is wide enough to take in part of the neighbours' states, so its weight in the filled states and at the Fermi level can be too high.", "These states are calculated without spin–orbit coupling, which would split Au 5d."], "structure": {"cell": {"a": 15.316, "b": 7.371, "c": 7.565}, "sites": [["Y", "4a", 0, 0, 0], ["Y", "16g", 0.1318, 0.1723, 0.3279], ["Rh", "8f", 0, 0.1287, 0.6305], ["Au", "8d", 0.2075, 0, 0]], "relaxed_in": "r²SCAN", "starting_structure": "a calculated one from the Alexandria database"}, "values": {"filled_shells": {"Y 4d": {"electrons_per_atom": 2.0, "centre_eV": -2.22, "lower_mark_eV": -4.9, "upper_mark_eV": -0.3}, "Rh 4d": {"electrons_per_atom": 8.5, "centre_eV": -2.53, "lower_mark_eV": -3.4, "upper_mark_eV": -1.5}, "Au 5d": {"electrons_per_atom": 9.6, "centre_eV": -5.12, "lower_mark_eV": -5.4, "upper_mark_eV": -4.6}}, "states_at_the_fermi_level_per_eV_per_atom": 0.72, "mean_states_per_eV_per_atom_in_ranges_from_the_fermi_level": {"−1.5 to 0 eV": 0.56, "−0.3 to 0 eV": 0.66, "0 to 0.3 eV": 0.66, "0 to 1.5 eV": 0.93}, "shares_at_the_fermi_level_percent": {"Y 4d": 66, "Rh 4d": 7, "Au 5d": 2, "the rest": 24}, "states_at_the_fermi_level_per_eV_per_atom_of_its_element": {"Y 4d": 0.87, "Rh 4d": 0.24, "Au 5d": 0.076}}, "ground_state": {"method": "r²SCAN", "program": "our DFT code", "energy_above_hull_meV_per_atom": 27, "magnetic_order": "none"}, "notes_on_the_results": {"notes": ["Within 1.5 eV of the Fermi level the density of states, per eV and atom and averaged over about 0.1 eV, is highest (1.27) at +0.80 eV. Within 1.5 eV of the Fermi level it is lowest (0.40) at −0.65 eV."]}, "run_times": {"this_property": ["Our DFT code, r²SCAN single point with density of states (18 atoms, 180 k-points, 900-point k-mesh for the density of states): 69 s on 16 vCPUs (AMD EPYC)."]}}